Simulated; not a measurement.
{"formula": "Mn2Rh5AlB2", "space_group": "P4/mbm", "property": "magnetic ground state among collinear orders", "method": {"name": "r²SCAN", "program": "dft", "known_error": "On metals of V to Ni other than oxides and halides in our tests, it told rightly whether a magnet has a net moment or is an antiferromagnet in 82 of 96, made strong magnets' net moments 14% too large on average, and gave moments to 13 of 22 that have no magnetic order. Its competing phases and elements may have used any of our builds. Put on one zero, their energies agreed within 0.13 meV per atom in nine of ten, but about one magnetic run in fifty ended in another state."}, "notes": ["The moments are spins alone, and a site's is that within a sphere whose radius is about 0.4 of its atom's shortest bond.", "Plain r²SCAN's moments in the antiferromagnetic metals that we tested were about right where the measured ones are large, but 1 to 2 μB too high where those are about 2 μB or less. Plain r²SCAN also gives moments, small or large, to many metals that have no magnetic order."], "caution": "Some of these results are doubtful; see the notes after them.", "structure": {"cell": {"a": 9.274, "c": 2.889}, "sites": [["Mn", "4g", 0.177, 0.677, 0], ["Rh", "2c", 0, 0.5, 0.5], ["Rh", "8j", 0.0701, 0.2143, 0.5], ["Al", "2a", 0, 0, 0], ["B", "4g", 0.3733, 0.8733, 0]], "relaxed_in": "r²SCAN", "starting_structure": "a calculated one from the Alexandria database"}, "values": {"magnetic_order": "antiferromagnetic", "kind_of_order_is_decided_in_this_method": true, "net_moment_μB_per_formula_unit": 0.0, "site_moments_μB": {"Mn": [4.07, -4.07]}, "list_of_orders": [{"order": "the ground state's order (spins opposed in all of the Mn–Mn pairs at 2.90 Å, none at 4.64 Å, none at 4.83 Å and none at 6.83 Å)", "energy_meV_per_magnetic_atom": -79}, {"order": "spins opposed in all of the Mn–Mn pairs at 2.90 Å, none at 4.64 Å, half at 4.83 Å and all at 6.83 Å", "energy_meV_per_magnetic_atom": -57}, {"order": "spins opposed in all of the Mn–Mn pairs at 2.90 Å, all at 4.64 Å, half at 4.83 Å and all at 6.83 Å", "energy_meV_per_magnetic_atom": -42}, {"order": "spins opposed in all of the Mn–Mn pairs at 2.90 Å, all at 4.64 Å, half at 4.83 Å and none at 6.83 Å", "energy_meV_per_magnetic_atom": -39}, {"order": "parallel spins", "energy_meV_per_magnetic_atom": 0}]}, "ground_state": {"method": "r²SCAN", "program": "dft", "energy_above_hull_meV_per_atom": 0}, "notes_on_the_results": {"notes": ["By their coarse meshes of k-points, the list's energies can be several meV off.", "Spins are opposed in all of the Mn–Mn pairs at 2.89 Å. The spins form alternating (001) layers, 2.9 Å apart.", "This is the lowest state found from 11 collinear starts. The list's distances and energies, per Mn, are from rougher runs with fewer k-points, on the structure relaxed from parallel spins. With the two compared states relaxed and with the full k-points, this state lies 81 meV per Mn below parallel spins. The list leaves out further states, from −38 up."]}}